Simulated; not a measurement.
{"formula": "Cu2ZnSnS4", "space_group": "P-42m", "property": "relaxed structure and formation energy", "method": {"name": "r²SCAN", "program": "dft", "known_error": "On compounds other than oxides and halides in our tests, it missed measured formation enthalpies by 0.06 eV per atom and volumes by 1.6% on average. Its competing phases and elements may have used any of our builds. Put on one zero, their energies agreed within 0.13 meV per atom in nine of ten, but about one magnetic run in fifty ended in another state."}, "notes": ["A learned potential took the relaxation's first steps, and DFT finished it. No distortion of lower symmetry was looked for, except any that an order of spins or orbitals brings, so the crystal may be unstable against one.", "The values with spin–orbit coupling rest on a further run, with no atom moved. All the others leave it out.", "The hull is built from a list of measured and predicted phases of these elements, in the same method. Most of those were relaxed by a learned potential and then loosely by DFT, which in a few left the potential's cell as it was.", "In our tests the cohesive energies of 22 transition metals missed by 0.4 eV per atom on average, and a compound carries its elements' errors in proportion.", "The formation energy is relative to fcc Cu, hcp Zn, grey Sn and orthorhombic S₈.", "r²SCAN puts Cu's and Ag's filled d levels too high, so such a compound's gap is typically 0.6 to 1.1 eV too narrow, and can close."], "caution": "Some of these results are doubtful; see the notes after them.", "structure": {"cell": {"a": 5.405, "c": 5.426}, "sites": [["Cu", "2e", 0.5, 0, 0], ["Zn", "1b", 0.5, 0.5, 0.5], ["Sn", "1c", 0, 0, 0.5], ["S", "4n", 0.2578, 0.2578, 0.2345]], "relaxed_in": "r²SCAN", "before_relaxation": {"source": "a calculated one from the Open Quantum Materials Database", "space_group": "P-42m", "cell": {"a": 5.439, "c": 5.479}, "sites": [["Cu", "2e", 0.5, 0, 0], ["Zn", "1b", 0.5, 0.5, 0.5], ["Sn", "1c", 0, 0, 0.5], ["S", "4n", 0.2582, 0.2582, 0.2335]]}}, "values": {"formation_energy_eV_per_atom": -0.571, "energy_above_hull_meV_per_atom": 6, "cohesive_energy_eV_per_atom": 3.61, "band_gap_eV": 0.19, "gap_is_direct": false, "least_direct_gap_eV": 0.28, "density_g_per_cm3": 4.6, "volume_Å3_per_atom": 19.81, "magnetic_order": "none", "formation_energy_with_spin_orbit_eV_per_atom": -0.569, "band_gap_with_spin_orbit_eV": 0.18, "least_direct_gap_with_spin_orbit_eV": 0.26, "dimensions_of_bonding": 3, "is_polar": false, "nearest_neighbours_Å": {"Cu–S": 2.3, "Zn–S": 2.35, "Sn–S": 2.44}, "neighbours": {"Cu": "4 S at 2.30 Å [CuS₄ tetrahedron, angles 105 to 113°]", "Zn": "4 S at 2.35 Å [ZnS₄ tetrahedron, angles 104 to 112°]", "Sn": "4 S at 2.44 Å [SnS₄ tetrahedron]", "S": "2 Cu at 2.30 Å, 1 Zn at 2.35 Å and 1 Sn at 2.44 Å"}, "shortest_distances_of_other_pairs_Å": {"Cu–Cu": 3.82, "Zn–Sn": 3.82, "Cu–Zn": 3.83, "Cu–Sn": 3.83}, "lowest_mixture_of_other_formulas": [{"formula": "Cu3SnS4", "space_group": "I-42m", "share_of_atoms": 0.667, "formation_energy_eV_per_atom": -0.435, "structure_is_from": "Alexandria"}, {"formula": "ZnS", "space_group": "F-43m", "share_of_atoms": 0.25, "formation_energy_eV_per_atom": -0.982, "structure_is_from": "the Materials Project"}, {"formula": "SnS", "space_group": "Pnma", "share_of_atoms": 0.083, "formation_energy_eV_per_atom": -0.488, "structure_is_from": "the Materials Project"}], "energy_above_that_mixture_meV_per_atom": 6}, "measured": ["Measured on Cu2ZnSnS4 (tetragonal, I-4): density 4.49 g/cm³.", "Measured on Cu2ZnSnS4 (kesterite, I-4): density 4.56 g/cm³.", "Measured on Cu2ZnSnS4 (I-4): density 4.404 g/cm³ (single crystal).", "Measured on Cu2ZnSnS4 (I-4): formation enthalpy -467.6 kJ/mol.", "Measured on Cu2ZnSnS4 (I-4): formation enthalpy -467.6 kJ/mol, or -0.6058 eV/atom.", "Measured on ZnCu2SnS4 (I-4): volume 20.02 Å³/atom (293 K, diffraction)."], "notes_on_the_results": {"notes": ["With a gap as narrow as this crystal's, r²SCAN can put the wrong valley lowest, as it does in Ge.", "Through its 4 S, Cu shares corners with 4 Cu (Cu–S–Cu 113°), 4 Zn and 4 Sn. Through its 4 S, Zn shares corners with 8 Cu and 4 Sn. Through its 4 S, Sn shares corners with 8 Cu and 4 Zn.", "Another structure of this formula, a measured one (COD 4328658) in space group I-4, lies 3 meV per atom below the crystal, which counts as a tie, and has nearly the same volume.", "No moments survive from a start with parallel spins.", "The band gap is indirect, from Γ to A. The least direct gap lies at Γ.", "Spin–orbit coupling changes the gap by at most a third, and on average narrows the direct gaps by under a third of the least one, so the bands are taken not to be inverted by it."]}, "run_times": {"relaxation_and_ground_state": ["The learned potential PET-MAD, first guess at the structure, which DFT may not use (8 atoms): 11 s on 4 vCPUs (AMD EPYC).", "r²SCAN single point, 6 runs (8 atoms): from 9 s (5×5×5 k-mesh, light settings) to 14 s (5×5×5 k-mesh, spin-polarised, light settings) on 4 vCPUs (AMD EPYC), summing to 70 s.", "r²SCAN relaxation (8 atoms, 108 k-points, 4 steps): 13 s on 4 vCPUs (AMD EPYC).", "r²SCAN single point with band energies, 3 runs (8 atoms, 128 k-points): from 12 s (bands at 6 k-points) to 26 s (bands at 98 k-points) on 4 vCPUs (AMD EPYC), summing to 50 s.", "r²SCAN+SOC single point with band energies (8 atoms, 5×5×5 k-mesh, bands at 11 k-points): 28 s on 4 vCPUs (AMD EPYC).", "r²SCAN+SOC single point with band energies (8 atoms, 5×5×5 k-mesh, with a search for the band edges over many further k-points): 9 s on 16 vCPUs (AMD EPYC).", "Together these used 14 vCPU-minutes."]}}